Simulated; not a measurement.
{"film": "amorphous Zr₂Al₂O₇", "guest": "Ru", "method": "Plane-wave PAW DFT in our DFT code, at Γ, in fixed periodic cells with one added atom of the guest. Many starts were proposed by a learned potential, and r²SCAN found every structure here, with a cutoff of 330 eV, coarse grids and a held total spin. Energies are single points at those structures, with a free spin and the program's search for lower electronic states, in r²SCAN, r²SCAN+rVV10 and PBEsol at 570 eV, and in HSE06 and DD-PBE0 at 510 eV. (The cutoffs are smooth, and the program's warnings quote their upper ends, 10% higher.) Another method may prefer another site, spin or path than r²SCAN's. DD-PBE0 is PBE0 with 1/ε∞ of exact exchange, here 0.26. A full shell with a wide gap was tested for a magnetic state only in r²SCAN. There is no spin–orbit coupling, and no thermal or zero-point term. A cell's highest filled and lowest empty Kohn–Sham levels are given where they lie at the guest, shifted for its images, which can put them outside the gap.", "cells": "The film is modelled by 6 periodic cells, with no surface, which were chosen from 8 for a low energy and a wide gap. First the learned potential PET-MAD-S 1.6 quenched them from the melt at a median rate of about 60 K/ps, with springs to keep hot anions from pairing. r²SCAN, in an earlier build of our DFT code, then aged each by keeping whichever of over 100 local disturbances lowered it, and r²SCAN+rVV10 relaxed it to zero stress. This record uses 2 of them.", "check_against_measurements": "We found no measured energy of solution or charge level to check these against. Ten ions' bonds in silica, two silicate glasses and As₂Se₃ were a mean of 3.7% from those in X-ray absorption, and mostly too long, which missed our mark of 3%. The measured ions have compensating charges nearby, which these lack, and six are in a glass of another composition.", "known_errors": "Cells scatter by a median 0.14 eV, and in 10 trials another seed's first search moved the stablest energy by a mean of 0.15 eV (each about 6% of a typical one), and at worst by 0.65 eV. In cells four times as large, 9 energies at charge +1 moved by a mean of 0.02 eV (about 1%), 16 at +2 by 0.10 eV (2%), and 10 at higher charges by 0.25 eV (5%), and at worst by 0.53 eV. About a tenth of charged sites have a potential that is centred away from the guest, and can be further off. VASP's r²SCAN, at the same structures, differed from 21 energies of solution by a mean of 0.04 eV (1.5%). A search twice as hard found a site over 0.1 eV lower for 16 of 81 charges, and ended that much higher for 3. Real films have rarer and deeper sites, and other defects, than a few small cells do, and their density may differ.", "film_alone": {"atoms_in_a_cell": {"Al": 20, "O": 70, "Zr": 20}, "density_g_per_cm3": 4.74, "r²SCAN_permittivity_at_Γ_as_a_median_of_three_cells": {"static": 15.85, "optical": 3.91}, "gap_at_Γ_eV": {"r²SCAN": 4.27, "r²SCAN+rVV10": 4.26, "PBEsol": 3.74, "HSE06": 5.4, "DD-PBE0": 6.26}}, "definitions": "An energy of solution is that of moving one atom from its own crystal (hcp Ru, relaxed in each semilocal method on a dense mesh), or from the vacuum, to the lowest site found in a cell. Any electrons go to or from the middle of that method's gap. A real contact sets another Fermi level, and each eV higher adds the charge × 1 eV, so a negative energy needn't mean that the metal dissolves. A charge is the whole cell's, and needn't be the guest's oxidation state. Its images are corrected by Kumagai and Oba's scheme. Charges from −1 to +4 were tried. A learned potential relaxed over 100 starts in a cell, in its voids and its bonds, and at each charge r²SCAN relaxed the lowest few and some others. In cell 1 r²SCAN also started from low sites found there for Co, W and Pt. In cell 2 r²SCAN also started from low sites found there for Sn, Ir and Y. The guest replaces no atom, so a slow reaction with the film could end lower. A charge has values only if r²SCAN leaves no loose electron, hole or spin in the film in at least half of the cells, though the film's own bonds may take up or give a pair of electrons. A level under 0 or over the gap lies in a band. Two of the film's atoms count as bonded up to 0.33 Å over their covalent radii's sum, unless both are Si, Ge, B or P and they share two or more N, O or C neighbours. A bond is listed as broken or made only if their distance also changes by over 0.5 Å, and a metal's contacts with metals, Si or Ge aren't listed.", "stablest_charge_at_mid-gap": {"r²SCAN": "+2", "r²SCAN+rVV10": "+2", "PBEsol": "+2", "HSE06": "+2", "DD-PBE0": "+2"}, "its_mean_energy_of_solution_eV": {"from_its_crystal": {"r²SCAN": 2.37, "r²SCAN+rVV10": 2.25, "PBEsol": 2.48}, "from_the_free_atom": {"r²SCAN": -3.9, "r²SCAN+rVV10": -4.42, "PBEsol": -5.29, "HSE06": -3.73, "DD-PBE0": -3.76}}, "references'_moments_μB": {"the_free_atom": 4.0}, "mean_charge_levels_over_the_valence_edge_eV": {"r²SCAN": {"+4/+3": 1.04, "+3/+2": 1.59, "+2/0": 2.57, "0/−1": 3.69}, "r²SCAN+rVV10": {"+4/+3": 1.02, "+3/+2": 1.58, "+2/0": 2.57, "0/−1": 3.69}, "PBEsol": {"+4/+3": 0.79, "+3/+2": 1.31, "+2/0": 2.18, "0/−1": 3.62}, "HSE06": {"+4/+3": 1.65, "+3/+2": 2.33, "+2/0": 3.38, "0/−1": 4.58}, "DD-PBE0": {"+4/+3": 2.09, "+3/+2": 2.77, "+2/0": 3.85, "0/−1": 5.03}}, "methods_agree_on": {"the_stablest_charge": true, "the_sign_from_its_crystal": true, "the_sign_from_the_free_atom": true}, "by_charge": {"−1": {"mean_from_its_crystal_eV": {"r²SCAN": 4.79, "r²SCAN+rVV10": 4.7, "PBEsol": 4.84}, "mean_from_the_free_atom_eV": {"r²SCAN": -1.48, "r²SCAN+rVV10": -1.97, "PBEsol": -2.92, "HSE06": -0.48, "DD-PBE0": -0.42}, "r²SCAN_lowest_sites": {"cell 1": {"from_its_crystal_eV": 4.79, "charge_correction_in_that_eV": 0.08, "film's_bonds_changed": {"broken": {"Al–O": 1, "Zr–O": 3}, "made": {"Al–O": 2, "Zr–O": 2}}, "neighbours_Å": "O 2.12, O 2.14, O 2.18, Zr 2.48, Al 2.55, O 2.64", "guest's_Bader_charge_e": -0.21, "cell's_moment_μB": 1.0, "guest's_Hirshfeld_moment_μB": 0.87, "highest_filled_level": {"over_the_film's_valence_edge_eV": 2.04, "share_on_the_guest": 0.51}, "lowest_empty_level": {"over_the_film's_valence_edge_eV": 3.7, "share_on_the_guest": 0.61}, "atoms_within_3.6_Å_of_the_guest_xyz": "O 0.21 1.83 -1.05; O -0.59 -1.96 -0.64; O 2.01 0.08 0.82; Zr -1.44 -0.22 2.00; Al 1.13 -1.84 -1.36; Al -1.66 -0.92 -1.81; O 0.26 -0.54 -2.57; Zr -1.85 1.92 -0.64; Al 1.45 -0.10 2.45; O 0.32 -1.44 2.52; O -1.80 2.03 1.39; O 0.26 1.09 3.05; O -2.65 0.62 -2.02; O 1.89 -2.89 -0.11; O 2.94 -1.13 -1.46; Zr 1.20 1.27 -3.01; O -3.34 -0.09 0.99; O 2.42 2.57 0.19"}, "cell 2": {"from_its_crystal_eV": 4.8, "charge_correction_in_that_eV": 0.12, "film's_bonds_changed": {"broken": {"Al–O": 1, "Zr–O": 1}, "made": {"Al–O": 1}}, "neighbours_Å": "O 2.09, O 2.10, Al 2.41, O 2.53, O 2.57, O 2.62, Zr 2.70", "guest's_Bader_charge_e": -0.27, "cell's_moment_μB": 1.0, "guest's_Hirshfeld_moment_μB": 0.89, "highest_filled_level": {"over_the_film's_valence_edge_eV": 2.37, "share_on_the_guest": 0.7}, "lowest_empty_level": {"over_the_film's_valence_edge_eV": 3.96, "share_on_the_guest": 0.6}, "atoms_within_3.6_Å_of_the_guest_xyz": "O 1.98 -0.54 -0.40; O -1.70 0.32 1.20; Al 0.08 1.99 1.36; O -1.52 1.02 -1.74; O 0.23 -1.35 -2.17; O -0.20 -2.61 0.19; Zr -0.44 -0.83 2.53; Zr 2.26 1.56 -0.85; Zr -2.86 0.08 -0.47; Al -0.93 -2.44 -1.39; O 1.84 -0.41 2.33; O 0.65 2.63 -1.48; Al 2.02 -1.22 -2.12; Al 2.98 -0.69 1.04; O -0.07 1.28 3.04; O 1.71 2.63 1.11; O -2.58 -1.82 -1.08; O 2.08 0.50 -2.72; Al -1.05 2.74 -2.02"}}}, "0": {"mean_from_its_crystal_eV": {"r²SCAN": 3.24, "r²SCAN+rVV10": 3.13, "PBEsol": 3.1}, "mean_from_the_free_atom_eV": {"r²SCAN": -3.04, "r²SCAN+rVV10": -3.54, "PBEsol": -4.67, "HSE06": -2.36, "DD-PBE0": -2.32}, "r²SCAN_lowest_sites": {"cell 1": {"from_its_crystal_eV": 3.45, "film's_bonds_changed": {"broken": {"Zr–O": 1}, "made": {"Zr–O": 1}}, "neighbours_Å": "O 2.05, O 2.09, O 2.10, O 2.15, Zr 2.54, Zr 2.80", "guest's_Bader_charge_e": 0.25, "cell's_moment_μB": 0, "highest_filled_level": {"over_the_film's_valence_edge_eV": 2.14, "share_on_the_guest": 0.73}, "atoms_within_3.6_Å_of_the_guest_xyz": "O 0.17 0.71 -1.92; O 0.30 -0.36 2.04; O -1.71 1.06 0.62; O 1.68 -1.31 -0.32; Zr -1.87 0.94 -1.44; Al 1.43 -1.65 1.42; Al 0.83 1.46 2.13; O 2.38 1.30 -0.49; Zr -1.56 -1.74 1.55; O 0.39 2.75 0.99; Zr 0.85 2.61 -1.16; O 0.28 -2.90 1.50; O -0.65 -3.08 -1.24; O -1.24 2.92 -1.18; O 0.34 -1.62 -2.98; Al 1.14 -2.80 -1.77; O -3.22 -1.37 0.25"}, "cell 2": {"from_its_crystal_eV": 3.02, "film's_bonds_changed": {"broken": {"Al–O": 1, "Zr–O": 1}}, "neighbours_Å": "O 2.06, O 2.08, O 2.08, O 2.13, Zr 2.62, O 2.68, Zr 2.68, Zr 2.74", "guest's_Bader_charge_e": 0.27, "cell's_moment_μB": 0, "highest_filled_level": {"over_the_film's_valence_edge_eV": 2.16, "share_on_the_guest": 0.68}, "atoms_within_3.6_Å_of_the_guest_xyz": "O 1.08 -0.37 1.72; O -1.72 0.11 1.15; O 1.70 -0.65 -1.02; O -0.85 0.26 -1.94; Zr 1.31 1.65 1.56; Al 0.80 -0.30 -2.48; O 0.29 -2.61 0.52; Zr -1.74 -1.98 0.49; Zr -1.01 2.26 -1.18; Al 1.84 -2.03 0.01; O 0.47 3.04 0.12; O -1.53 -2.27 -1.66; O -0.32 2.00 2.70; Al -2.37 -0.76 -2.39; O -3.27 -0.78 -0.81; Al -3.45 0.51 0.53; Al -1.91 0.98 2.83"}}}, "+1": {"mean_from_its_crystal_eV": {"r²SCAN": 2.84, "r²SCAN+rVV10": 2.74, "PBEsol": 2.89}, "mean_from_the_free_atom_eV": {"r²SCAN": -3.43, "r²SCAN+rVV10": -3.93, "PBEsol": -4.87, "HSE06": -3.03, "DD-PBE0": -3.02}, "r²SCAN_lowest_sites": {"cell 1": {"from_its_crystal_eV": 2.91, "charge_correction_in_that_eV": 0.06, "film's_bonds_changed": {"broken": {"Zr–O": 2}, "made": {"Al–O": 1, "Zr–O": 2}}, "neighbours_Å": "O 2.05, O 2.08, O 2.09, O 2.11, O 2.32, Zr 2.65, O 2.71", "guest's_Bader_charge_e": 0.67, "cell's_moment_μB": 1.0, "guest's_Hirshfeld_moment_μB": 0.77, "highest_filled_level": {"over_the_film's_valence_edge_eV": 1.67, "share_on_the_guest": 0.6}, "lowest_empty_level": {"over_the_film's_valence_edge_eV": 3.49, "share_on_the_guest": 0.52}, "atoms_within_3.6_Å_of_the_guest_xyz": "O 0.12 0.76 -1.89; O -1.49 1.45 0.04; O -0.09 -0.32 2.07; O 1.55 -1.29 -0.62; O 1.20 1.96 0.31; Zr 2.22 0.81 -1.20; O -0.64 -1.70 -2.01; Al -2.73 -0.10 -0.17; Zr -1.19 1.58 2.10; O -2.54 -0.14 1.69; Zr -1.46 -1.99 1.81; Zr -0.24 2.79 -1.27; Al -1.08 -0.15 -2.97; Al 1.36 -1.02 2.72; O -2.65 -1.98 0.02; O -2.80 -0.02 -2.01; O 2.55 0.30 2.33"}, "cell 2": {"charge_correction_in_that_eV": 0.06, "film's_bonds_changed": {"broken": {"Al–O": 1, "Zr–O": 1}, "made": {"Al–O": 1}}, "neighbours_Å": "O 2.01, O 2.01, O 2.02, O 2.04, O 2.65, Zr 2.71", "guest's_Bader_charge_e": 0.66, "cell's_moment_μB": 1.0, "guest's_Hirshfeld_moment_μB": 0.84, "highest_filled_level": {"over_the_film's_valence_edge_eV": 1.63, "share_on_the_guest": 0.62}, "lowest_empty_level": {"over_the_film's_valence_edge_eV": 2.63, "share_on_the_guest": 0.67}, "atoms_within_3.6_Å_of_the_guest_xyz": "O 1.13 -0.33 1.63; O -1.66 0.12 1.13; O 1.58 -0.61 -1.10; O -0.85 0.28 -1.83; O 0.29 -2.60 0.47; Zr 1.38 1.69 1.54; Zr -1.77 -2.01 0.44; Al 1.84 -2.01 -0.09; Al 0.70 -0.21 -2.65; Zr -1.01 2.30 -1.23; O 0.50 3.03 0.09; O -1.60 -2.32 -1.71; O -0.25 1.99 2.66; O -3.26 -0.77 -0.76; Al -3.41 0.54 0.53; Al -1.85 0.99 2.84"}}}, "+2": {"mean_from_its_crystal_eV": {"r²SCAN": 2.37, "r²SCAN+rVV10": 2.25, "PBEsol": 2.48}, "mean_from_the_free_atom_eV": {"r²SCAN": -3.9, "r²SCAN+rVV10": -4.42, "PBEsol": -5.29, "HSE06": -3.73, "DD-PBE0": -3.76}, "r²SCAN_lowest_sites": {"cell 1": {"from_its_crystal_eV": 2.61, "charge_correction_in_that_eV": 0.35, "film's_bonds_changed": {"broken": {"Zr–O": 2}, "made": {"Al–O": 1, "Zr–O": 2}}, "neighbours_Å": "O 2.01, O 2.05, O 2.07, O 2.10, O 2.12, O 2.23, Zr 2.64", "guest's_Bader_charge_e": 1.05, "cell's_moment_μB": 0, "highest_filled_level": {"over_the_film's_valence_edge_eV": 1.16, "share_on_the_guest": 0.65}, "lowest_empty_level": {"over_the_film's_valence_edge_eV": 3.26, "share_on_the_guest": 0.44}, "atoms_within_3.6_Å_of_the_guest_xyz": "O 0.12 0.88 -1.80; O 1.58 -1.23 -0.44; O -1.53 1.39 0.20; O 1.05 1.74 0.54; O -0.11 -0.36 2.08; O -0.69 -1.49 -1.51; Zr 2.24 0.87 -1.09; Al -2.80 -0.09 0.04; Al -1.15 -0.11 -2.76; Zr -0.31 2.83 -1.06; Zr -1.23 1.59 2.29; O -2.58 -0.13 1.90; Zr -1.53 -1.99 2.05; Al 1.29 -1.01 2.91; O -2.73 -1.97 0.26; O -2.88 0.01 -1.80; Zr 1.29 -2.13 -2.34; O 2.50 0.30 2.57"}, "cell 2": {"from_its_crystal_eV": 2.13, "charge_correction_in_that_eV": 0.16, "film's_bonds_changed": {"broken": {"Al–O": 2, "Zr–O": 7}, "made": {"Al–O": 3, "Zr–O": 8}}, "neighbours_Å": "O 2.02, O 2.05, O 2.10, O 2.12, O 2.23, O 2.38", "guest's_Bader_charge_e": 1.15, "cell's_moment_μB": 0, "highest_filled_level": {"over_the_film's_valence_edge_eV": 1.73, "share_on_the_guest": 0.74}}}}, "+3": {"mean_from_its_crystal_eV": {"r²SCAN": 2.91, "r²SCAN+rVV10": 2.79, "PBEsol": 3.04}, "mean_from_the_free_atom_eV": {"r²SCAN": -3.36, "r²SCAN+rVV10": -3.88, "PBEsol": -4.73, "HSE06": -3.36, "DD-PBE0": -3.4}, "r²SCAN_lowest_sites": {"cell 1": {"from_its_crystal_eV": 3.46, "charge_correction_in_that_eV": 0.86, "film's_bonds_changed": {"broken": {"Zr–O": 2}, "made": {"Al–O": 1, "Zr–O": 2}}, "neighbours_Å": "O 1.96, O 1.98, O 2.04, O 2.04, O 2.09, O 2.16, Zr 2.71", "guest's_Bader_charge_e": 1.42, "cell's_moment_μB": 1.0, "guest's_Hirshfeld_moment_μB": 0.76, "highest_filled_level": {"over_the_film's_valence_edge_eV": 0.4, "share_on_the_guest": 0.67}, "lowest_empty_level": {"over_the_film's_valence_edge_eV": 1.42, "share_on_the_guest": 0.66}, "atoms_within_3.6_Å_of_the_guest_xyz": "O 0.08 0.90 -1.74; O 1.54 -1.16 -0.41; O -1.50 1.35 0.27; O -0.14 -0.35 2.01; O 1.06 1.72 0.52; O -0.72 -1.45 -1.43; Zr 2.28 0.96 -1.11; Al -2.84 -0.06 0.11; Al -1.20 -0.08 -2.71; Zr -0.32 2.90 -1.02; Zr -1.32 1.66 2.38; O -2.62 -0.09 1.98; Zr -1.61 -1.97 2.12; Al 1.23 -0.97 2.94; O -2.75 -1.92 0.31; Zr 1.26 -2.11 -2.31; O -2.92 0.04 -1.74; O 2.45 0.34 2.62"}, "cell 2": {"from_its_crystal_eV": 2.36, "charge_correction_in_that_eV": 0.56, "film's_bonds_changed": {"broken": {"Al–O": 2, "Zr–O": 8}, "made": {"Al–O": 3, "Zr–O": 8}}, "neighbours_Å": "O 1.95, O 2.03, O 2.04, O 2.10, O 2.15, O 2.17", "guest's_Bader_charge_e": 1.53, "cell's_moment_μB": 1.0, "guest's_Hirshfeld_moment_μB": 0.81, "highest_filled_level": {"over_the_film's_valence_edge_eV": 0.99, "share_on_the_guest": 0.66}, "lowest_empty_level": {"over_the_film's_valence_edge_eV": 1.97, "share_on_the_guest": 0.71}, "atoms_within_3.6_Å_of_the_guest_xyz": "O 0.94 1.14 -1.27; O 1.12 0.30 1.67; O -1.37 1.45 0.42; O 1.73 -1.14 -0.37; O -0.81 -1.49 1.32; O -1.46 -0.04 -1.60; Zr 0.61 -2.71 0.43; Al -2.52 1.20 -0.88; Zr 2.75 0.21 -1.85; Zr 0.22 -1.08 3.19; Zr 3.17 -0.67 1.17; O 3.24 1.29 0.42; Zr -1.76 2.05 2.26; Al -1.29 -0.58 -3.24; Al 1.16 2.75 -1.92; O 1.74 -2.33 2.11"}}}, "+4": {"mean_from_its_crystal_eV": {"r²SCAN": 4.01, "r²SCAN+rVV10": 3.89, "PBEsol": 4.11}, "mean_from_the_free_atom_eV": {"r²SCAN": -2.26, "r²SCAN+rVV10": -2.78, "PBEsol": -3.65, "HSE06": -2.32, "DD-PBE0": -2.35}, "r²SCAN_lowest_sites": {"cell 1": {"from_its_crystal_eV": 4.65, "charge_correction_in_that_eV": 1.49, "film's_bonds_changed": {"broken": {"Zr–O": 1}, "made": {"Al–O": 1, "Zr–O": 1}}, "neighbours_Å": "O 1.85, O 1.99, O 2.00, O 2.02, O 2.03, O 2.10", "guest's_Bader_charge_e": 1.76, "cell's_moment_μB": 2.0, "guest's_Hirshfeld_moment_μB": 1.37, "highest_filled_level": {"over_the_film's_valence_edge_eV": -0.32, "share_on_the_guest": 0.58}, "lowest_empty_level": {"over_the_film's_valence_edge_eV": 1.14, "share_on_the_guest": 0.63}, "atoms_within_3.6_Å_of_the_guest_xyz": "O -1.77 -0.55 -0.12; O 0.06 -0.53 1.92; O -0.22 0.44 -1.94; O 1.10 -1.65 -0.37; O 1.79 0.85 -0.45; O -0.32 1.89 0.85; Al 0.92 -2.03 1.39; Al 0.45 1.32 2.42; Zr 0.39 2.42 -1.37; Zr -2.25 0.65 -2.17; O 2.19 0.99 2.16; O -1.68 2.54 -1.32; Zr 3.09 -0.85 -1.14; Zr -2.18 -2.19 1.46; O -0.31 -3.19 1.39; O -0.25 -1.95 -3.01"}, "cell 2": {"from_its_crystal_eV": 3.37, "charge_correction_in_that_eV": 1.25, "film's_bonds_changed": {"broken": {"Al–O": 2, "Zr–O": 8}, "made": {"Al–O": 3, "Zr–O": 8}}, "neighbours_Å": "O 1.90, O 1.96, O 1.99, O 2.03, O 2.09, O 2.14", "guest's_Bader_charge_e": 1.88, "cell's_moment_μB": 2.0, "guest's_Hirshfeld_moment_μB": 1.45, "highest_filled_level": {"over_the_film's_valence_edge_eV": 0.05, "share_on_the_guest": 0.66}, "lowest_empty_level": {"over_the_film's_valence_edge_eV": 1.22, "share_on_the_guest": 0.66}, "atoms_within_3.6_Å_of_the_guest_xyz": "O 0.95 1.07 -1.25; O -1.36 1.34 0.41; O -0.69 -1.46 1.16; O 1.13 0.26 1.67; O 1.67 -1.21 -0.34; O -1.43 -0.09 -1.59; Al -2.54 1.11 -0.90; Zr 0.65 -2.90 0.44; Zr 2.79 0.10 -1.84; Zr 0.28 -1.16 3.20; Zr 3.17 -0.76 1.19; O 3.26 1.20 0.43; Zr -1.75 1.98 2.29; Al 1.21 2.67 -1.93; Al -1.27 -0.67 -3.24; Zr 1.98 2.13 2.12"}}}}, "notes_on_the_results": {"doubts": ["At charge +1 in cell 2, a site that was lower only by the film's own settling was passed over.", "At charge +2 in cell 2, a site that was lower only by the film's own settling was passed over."]}, "run_times": ["the guest's starting places, by geometry alone, 2 runs: 11 to 12 s each on 4 vCPUs (AMD EPYC).", "relaxations with a learned potential, and not DFT, 24 runs (111 atoms): 8 to 23 s each on one shared H100.", "relaxations at each charge, in r²SCAN at the searches' cutoff, in our DFT code, 2 runs (111 atoms): 4,090 to 7,920 s each on 16 vCPUs (Intel Xeon).", "relaxations at each charge, in r²SCAN at the searches' cutoff, in our DFT code, 13 runs (111 atoms): 537 to 2,021 s each on 4 vCPUs (AMD EPYC, AMD EPYC 9755).", "single points in r²SCAN, then r²SCAN+rVV10, then PBEsol, with the search for lower states, in our DFT code, 14 runs (110 to 111 atoms): 90 to 1,613 s each on 8 vCPUs (AMD EPYC, AMD EPYC 9755, Intel Xeon).", "single points in HSE06, then DD-PBE0, with the search for lower states, in our DFT code, 2 runs (110 atoms): 14 to 20 s each on one H200.", "relaxations of the film with the guest taken out, in r²SCAN at the searches' cutoff, in our DFT code, 5 runs (110 atoms): 128 to 686 s each on 4 vCPUs (AMD EPYC, AMD EPYC 9755).", "single points in r²SCAN, with the search for lower states, in our DFT code, 5 runs (110 atoms): 60 to 563 s each on 8 vCPUs (AMD EPYC, AMD EPYC 9755, Intel Xeon).", "single points in HSE06, then DD-PBE0, with the search for lower states, in our DFT code, 12 runs (111 atoms): 27 to 60 s each on one H100.", "the free atom in r²SCAN, in our DFT code (1 atoms): 29 s on 8 vCPUs (AMD EPYC).", "the free atom in r²SCAN+rVV10, in our DFT code (1 atoms): 34 s on 8 vCPUs (AMD EPYC).", "the free atom in PBEsol, in our DFT code (1 atoms): 9 s on 8 vCPUs (AMD EPYC).", "the free atom in HSE06, in our DFT code (1 atoms): 70 s on 8 vCPUs (AMD EPYC).", "the free atom in DD-PBE0, in our DFT code (1 atoms): 159 s on 8 vCPUs (AMD EPYC).", "the guest's own crystal, relaxed in r²SCAN, in our DFT code (2 atoms): 16 s on 8 vCPUs (AMD EPYC).", "the guest's own crystal, relaxed in r²SCAN+rVV10, in our DFT code (2 atoms): 17 s on 8 vCPUs (AMD EPYC).", "the guest's own crystal, relaxed in PBEsol, in our DFT code (2 atoms): 9 s on 8 vCPUs (AMD EPYC)."]}